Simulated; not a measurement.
{"formula": "C8H12N6O6", "space_group": "P2_1/c", "property": "effective masses", "method": {"name": "r²SCAN+rVV10 without spin–orbit coupling or phonons, as the bare bands' conductivity masses, averaged over each edge's carriers at 300 K", "program": "The DFT code and BoltzTraP2 26.3.1"}, "notes": ["A carrier's mass is the harmonic mean over directions.", "The distance to the next band is the least at one k-point, among the states within 0.1 eV of the edge.", "Values are capped at 50 mₑ. A heavier mass is only rough, and the interpolation's noise can make it far too light.", "Coordinates of k are in the reciprocal axes of the conventional cell."], "caution": "The crystal's structure or ground state is in some doubt; see the notes after the results.", "values": {"electron_mass_mₑ": 4.9, "electron_masses_by_direction_mₑ": {"along a": 1.8, "normal to the ab plane": 27, "along b": "over 50"}, "electron_density_of_states_mass_mₑ": 8.7, "effective_density_of_conduction_states_at_300_K_per_cm3": 6.5e+20, "conduction_bottom_at": "zone-boundary point k = (0.5, 0, 0)", "distance_to_the_next_conduction_band_eV": 0.0, "hole_mass_mₑ": 5.1, "hole_masses_by_direction_mₑ": {"along a": 1.7, "normal to the ab plane": "over 50", "along b": "over 50"}, "hole_density_of_states_mass_mₑ": 7.7, "effective_density_of_valence_states_at_300_K_per_cm3": 5.4e+20, "valence_top_at": "Γ", "distance_to_the_next_valence_band_eV": 0.0}, "structure": {"cell": {"a": 3.478, "b": 9.424, "c": 17.15, "beta": 87.48}, "sites": [["C", "4e", 0.0122, 0.0808, 0.0738], ["C", "4e", 0.1473, 0.6473, 0.4958], ["C", "4e", 0.1497, 0.5675, 0.57], ["C", "4e", 0.2981, 0.0312, 0.3293], ["H", "4e", 0.1356, 0.5844, 0.7368], ["H", "4e", 0.0983, 0.6721, 0.8276], ["H", "4e", 0.3179, 0.1466, 0.2295], ["H", "4e", 0.3189, 0.5615, 0.9352], ["H", "4e", 0.4851, 0.1149, 0.4308], ["H", "4e", 0.4967, 0.2311, 0.3126], ["O", "4e", 0.0322, 0.1485, 0.1353], ["O", "4e", 0.2791, 0.7307, 0.9924], ["O", "4e", 0.2703, 0.6247, 0.6292], ["N", "4e", 0.1489, 0.5824, 0.7958], ["N", "4e", 0.3801, 0.146, 0.2866], ["N", "4e", 0.359, 0.0305, 0.4052]], "relaxed_in": "r²SCAN+rVV10", "starting_structure": "a measured one from the Crystallography Open Database"}, "ground_state": {"method": "r²SCAN+rVV10", "program": "dft", "energy_above_hull_meV_per_atom": 143, "magnetic_order": "none"}, "notes_on_the_results": {"notes": ["Electrons, whose edge lies at the zone-boundary point k = (0.5, 0, 0): 1.78 mₑ along a, 27.4 normal to the ab plane and 63 along b, with a harmonic mean of 4.88. Their density-of-states mass, with all bands and valleys, is 8.74 mₑ. At the edge's own wavevector, the next band lies 0.06 eV higher. Among the states within 0.1 eV of the edge, that vertical distance falls to zero.", "Holes, whose edge lies at Γ: 1.70 mₑ along a, 220 normal to the ab plane and 480 along b, with a harmonic mean of 5.06. Their density-of-states mass, with all bands and valleys, is 7.74 mₑ. At the edge's own wavevector, the next band lies 0.02 eV lower. Among the states within 0.1 eV of the edge, that vertical distance falls to zero.", "The remaining notes are on the crystal's structure and ground state.", "Its volume ends 6% smaller than in the measured structure from which it began. The calculation leaves out thermal and zero-point expansion.", "In our tests on crystals of molecules, so narrow a gap in r²SCAN+rVV10 was typically 25 to 40% narrower than HSE06's, which may itself be too narrow."], "on_the_method": {"known_error": "We have no test on crystals of molecules or on bands as narrow as its electrons' and holes', whose masses depend strongly on the functional, and whose real carriers often hop as small polarons."}}, "run_times": {"this_property": ["r²SCAN+rVV10 single point with band energies, 6 runs (64 atoms, 20 k-points): from 5 s (bands at 1 k-point) to 58 s (bands at 320 k-points) on 16 vCPUs, summing to 3.2 min.", "BoltzTraP2, band interpolation and Boltzmann transport (64 atoms, 7 bands, 427 irreducible k-points): 3 s on 4 vCPUs (AMD EPYC).", "Together these used 51 vCPU-minutes."]}}